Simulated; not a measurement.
{"formula": "MgNb4VO12", "space_group": "P1", "property": "magnetic ordering temperature, exchange couplings and magnons", "method": {"name": "r²SCAN+U (U = 1 eV on V) fit to collinear orders' energies, with a classical Monte Carlo", "program": "The DFT code and UppASD 6.0.2", "known_error": "On oxides and fluorides with a U it was mostly too low, and came within a quarter of the measured ordering temperature for 7 of 9 in our first test but only 1 of 11 in a second, where it gave 0.1 to 2 times the measured one, and it was far too high for a ferromagnetic iodide."}, "notes": ["The couplings are from the energies of collinear orders, with the relaxed crystal held. 14 runs were made, in cells of up to 36 atoms. The k-meshes have 24 to 27 points.", "The magnons are from linear spin-wave theory without anisotropy.", "The Curie–Weiss temperature is much rougher than an ordering temperature, and can have the wrong sign where couplings compete.", "A coupling's neighbours are the number of such pairs that an atom of its first site has, on average.", "With the same couplings, quantum spins S would have mean-field and Curie–Weiss temperatures (S + 1)/S times as large as these classical ones.", "With a U the couplings and magnons may still be too strong. Classical spins order too low, which can hide that in the temperature.", "The remaining notes are on the crystal's structure and ground state.", "In our tests on oxides, the gap in r²SCAN with a U missed measured ones by 0.5 eV on average, and was about as often too wide as too narrow.", "r²SCAN+U can choose the wrong magnetic order, or give one to a crystal that really has none."], "values": {"neel_temperature_K": 4.5, "mean_field_temperature_K": 12, "curie_weiss_temperature_K": -8.9, "model_keeps_the_order": true, "magnon_bandwidth_meV": 2.5, "fastest_magnon_speed_km_per_s": 1.6, "slowest_magnon_speed_km_per_s": 0.37, "mean_spins_with_what_they_induce_μB": {"V": 3.0}, "chief_couplings": [{"pair": "V–V", "distance_Å": 5.23, "neighbours": 2, "spins": "parallel", "J_meV": 0.19}, {"pair": "V–V", "distance_Å": 5.56, "neighbours": 2, "spins": "opposed", "J_meV": -1.47}, {"pair": "V–V", "distance_Å": 7.63, "neighbours": 2, "spins": "opposed", "J_meV": 0.09}, {"pair": "V–V", "distance_Å": 7.63, "neighbours": 2, "spins": "parallel", "J_meV": 0.04}]}, "structure": {"cell": {"a": 5.225, "b": 5.56, "c": 7.637, "alpha": 85.09, "beta": 89.98, "gamma": 89.99}, "sites": [["Mg", "1a", 0.0013, 0.0003, 0.0003], ["Nb", "1a", 0.501, 0.0813, 0.7896], ["Nb", "1a", 0.5011, 0.0731, 0.2846], ["Nb", "1a", 0.9976, 0.574, 0.7896], ["Nb", "1a", 0.9985, 0.5818, 0.2924], ["V", "1a", 0.4981, 0.4876, 0.4947], ["O", "1a", 0.0873, 0.627, 0.0557], ["O", "1a", 0.1985, 0.9095, 0.7715], ["O", "1a", 0.2102, 0.317, 0.3602], ["O", "1a", 0.3143, 0.4275, 0.7385], ["O", "1a", 0.3188, 0.7931, 0.3708], ["O", "1a", 0.3619, 0.1081, 0.0562], ["O", "1a", 0.5943, 0.1249, 0.5515], ["O", "1a", 0.6899, 0.4132, 0.2656], ["O", "1a", 0.7197, 0.825, 0.8586], ["O", "1a", 0.818, 0.9309, 0.2348], ["O", "1a", 0.8202, 0.2922, 0.8763], ["O", "1a", 0.8633, 0.6095, 0.5581]], "relaxed_in": "r²SCAN+U (U = 1 eV on V)", "starting_structure": "a calculated one from the Materials Project"}, "ground_state": {"method": "r²SCAN+U", "program": "dft", "energy_above_hull_meV_per_atom": 70, "magnetic_order": "antiferromagnetic"}, "notes_on_the_results": {"notes": ["They are fitted to E = −Σ J e·e over pairs of unit vectors, so a positive J favours parallel spins. There are 6 couplings, out to 9.3 Å, which take in those of longer bonds. Of the couplings, 2 are too small to tell from none, and taken as none. The fit has no separate term for 2 bonds within that reach, the shortest at 7.63 Å, so their couplings are either missing or taken in by others. The fit misses the energies by 0.02 meV per spin, where those energies span 3.4 meV per spin.", "All of one atom's couplings add up to: V +3.22 meV. In such a sum each counts as positive where it favours this order. In the model, parallel spins lie 2.8 meV per spin above this order, with the structure held.", "In the model this order is stable against every small turn, so no spiral, canting or other order lies lower."]}, "run_times": {"this_property": ["r²SCAN+U single point, 14 runs (36 atoms, spin-polarised): from 19 s (24 k-points) to 40 s (3×3×3 k-mesh) on 16 vCPUs (AMD EPYC), summing to 6.3 min.", "UppASD, classical Heisenberg Monte Carlo temperature scan with the model's ground state and spin waves (2 spins and 8 couplings per cell, supercells of some thousands of spins): 37 s on 16 vCPUs (AMD EPYC).", "Together these used 1.9 vCPU-hours."]}}